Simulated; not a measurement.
{"formula": "Sr2AgGa", "space_group": "Amm2", "property": "relaxed structure and formation energy", "method": {"name": "r²SCAN", "program": "dft", "known_error": "On alloys and other crystals with few anions or none in our tests, it missed measured formation enthalpies by 0.05 eV per atom and volumes by 1.5% on average. Its competing phases and elements may have used any of our builds. Put on one zero, their energies agreed within 0.13 meV per atom in nine of ten, but about one magnetic run in fifty ended in another state."}, "notes": ["A learned potential took the relaxation's first steps, and DFT finished it. No distortion of lower symmetry was looked for, except any that an order of spins or orbitals brings, so the crystal may be unstable against one.", "The hull is built from a list of measured and predicted phases of these elements, in the same method. Most of those were relaxed by a learned potential and then loosely by DFT, which in a few left the potential's cell as it was.", "In our tests the cohesive energies of 22 transition metals missed by 0.4 eV per atom on average, and a compound carries its elements' errors in proportion.", "The states at the Fermi level are averaged over about 0.1 eV.", "A label such as Sr1 counts that element's sites, in the structure's order.", "The formation energy is relative to fcc Sr (ferromagnetic in r²SCAN, unlike the real metal; the moments lower that metal by about 8 meV per Sr atom), fcc Ag and α-Ga.", "Our list of phases has no other structure of this formula, so none was compared."], "structure": {"cell": {"a": 4.774, "b": 4.586, "c": 11.51}, "sites": [["Sr", "2a", 0, 0, 0], ["Sr", "2b", 0.5, 0, 0.2862], ["Ag", "2a", 0, 0, 0.6974], ["Ga", "2b", 0.5, 0, 0.5837]], "relaxed_in": "r²SCAN", "before_relaxation": {"source": "a calculated one from the Alexandria database", "space_group": "Amm2", "cell": {"a": 4.677, "b": 4.707, "c": 11.696}, "sites": [["Sr", "2a", 0, 0, 0], ["Sr", "2b", 0.5, 0, 0.2861], ["Ag", "2a", 0, 0, 0.702], ["Ga", "2b", 0.5, 0, 0.582]]}}, "values": {"formation_energy_eV_per_atom": -0.336, "energy_above_hull_meV_per_atom": 60, "cohesive_energy_eV_per_atom": 2.66, "band_gap_eV": 0.0, "states_at_fermi_level_per_eV_per_atom": 0.76, "unenhanced_sommerfeld_coefficient_mJ_per_K2_per_mol_of_atoms": 1.8, "density_g_per_cm3": 4.65, "volume_Å3_per_atom": 31.5, "magnetic_order": "none", "dimensions_of_bonding": 3, "is_polar": true, "nearest_neighbours_Å": {"Ag–Ga": 2.72, "Sr–Ag": 3.23, "Sr–Ga": 3.27}, "neighbours": {"Sr1": "3 Ag (2 at 3.23 and 1 at 3.48 Å), 4 Ga at 3.45 Å and 6 Sr (2 at 4.07 and 4 at 4.12 Å)", "Sr2": "3 Ga (2 at 3.27 and 1 at 3.42 Å), 4 Ag at 3.46 Å and 6 Sr (2 at 4.07 and 4 at 4.12 Å)", "Ag": "2 Ga at 2.72 Å (123° apart) and 7 Sr (2 at 3.23, 4 at 3.46 and 1 at 3.48 Å)", "Ga": "2 Ag at 2.72 Å (123° apart) and 7 Sr (2 at 3.27, 1 at 3.42 and 4 at 3.45 Å)"}, "lowest_mixture_of_other_formulas": [{"formula": "SrAg", "space_group": "Pnma", "share_of_atoms": 0.5, "formation_energy_eV_per_atom": -0.289, "structure_is_from": "the Materials Project"}, {"formula": "Sr8Ga7", "space_group": "P2_13", "share_of_atoms": 0.417, "formation_energy_eV_per_atom": -0.481, "structure_is_from": "the Materials Project"}, {"formula": "SrGa2", "space_group": "P6/mmm", "share_of_atoms": 0.083, "formation_energy_eV_per_atom": -0.602, "structure_is_from": "the Materials Project"}], "energy_above_that_mixture_meV_per_atom": 60}, "notes_on_the_results": {"notes": ["No moments survive from a start with parallel spins."]}, "run_times": {"relaxation_and_ground_state": ["The learned potential PET-MAD, first guess at the structure, which DFT may not use (4 atoms): 11 s on 4 vCPUs (AMD EPYC).", "r²SCAN single point, 3 runs (4 atoms): from 11 s (270 k-points, light settings) to 33 s (270 k-points, spin-polarised, light settings) on 4 vCPUs (Intel Xeon), summing to 60 s.", "r²SCAN relaxation (4 atoms, 288 k-points, 6 steps): 22 s on 4 vCPUs (Intel Xeon).", "r²SCAN relaxation (4 atoms, 1,600 k-points, 6 steps): 32 s on 16 vCPUs (Intel Xeon).", "r²SCAN single point with band energies (4 atoms, 420 k-points, bands at 268 k-points): 25 s on 4 vCPUs (Intel Xeon).", "Together these used 16 vCPU-minutes."]}}